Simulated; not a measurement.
{"formula": "Fe3Zn2", "space_group": "P-1", "property": "magnetocrystalline anisotropy and orbital moments", "method": {"name": "r²SCAN with spin–orbit coupling, in the projected form, by second variation, summed by tetrahedra, without the spins' canting", "program": "dft", "known_error": "On 20 ferromagnetic metals in our tests, given their measured structures and orders, it had the measured easy direction for 16 and the anisotropy constant within a factor of two for 10, but another order can reverse its sign. r²SCAN has no unique form for spins that can tilt. On 60 random magnets with small cells, in the DFT code but with smearing, older PAW data and coarser k-meshes, the spin–orbit part in its multicollinear form, which we trust less, differed from the projected form's by a median of 21%, and had the other sign for 6."}, "notes": ["The anisotropy field is 2K/M, the magnetic hardness is √(K/μ₀M²), and the bound on the energy product is for a coercivity as large as that field.", "The anisotropy is for 0 K, and includes the dipolar energy. We haven't tested the orbital moments against measurements.", "An element's sites are numbered as they come in the structure.", "The remaining notes are on the crystal's structure and ground state.", "r²SCAN puts the magnetic metals Cr, Fe and Co too low in energy beside many of their compounds, so one that has been made can seem unstable, most of all where that element is among its competing phases.", "r²SCAN can give a metal moments that are too large, or that the real one lacks, and can choose the wrong order."], "values": {"anisotropy_constant_MJ_per_m3": 0.47, "anisotropy_energy_meV_per_magnetic_atom": 0.061, "easy_axis": "[0.13 1 −0.28]", "hard_axis": "[1 −0.13 −0.82]", "direction_is_clear_of_the_k_point_error": true, "anisotropy_field_T": 0.82, "magnetic_hardness_parameter": 0.53, "bound_on_the_energy_product_kJ_per_m3": 419, "spin_magnetisation_T": 1.45, "orbital_moments_μB": {"spins along [0.13 1 −0.28]": {"Fe1": 0.048, "Fe2": 0.055, "Fe3": 0.056}, "spins along [1 −0.15 0.87]": {"Fe1": 0.051, "Fe2": 0.051, "Fe3": 0.053}}}, "structure": {"cell": {"a": 4.841, "b": 4.907, "c": 5.77, "alpha": 72.87, "beta": 72.57, "gamma": 84.54}, "sites": [["Fe", "2i", 0.0885, 0.2082, 0.0499], ["Fe", "2i", 0.3006, 0.5868, 0.1416], ["Fe", "2i", 0.3045, 0.5885, 0.6651], ["Zn", "2i", 0.0972, 0.2024, 0.5505], ["Zn", "2i", 0.4993, 0.0104, 0.7551]], "relaxed_in": "r²SCAN", "starting_structure": "a calculated one from the Alexandria database"}, "ground_state": {"method": "r²SCAN", "program": "dft", "energy_above_hull_meV_per_atom": 43, "magnetic_order": "ferromagnetic"}, "notes_on_the_results": {"notes": ["Spin–orbit coupling is added to the collinear state by second variation. In r²SCAN the spin moments within atomic spheres are Fe1 2.73, Fe2 2.75, Fe3 2.79, Zn1 −0.07, Zn2 −0.06 μB.", "The easiest direction is [0.13 1 −0.28]. Spins along [1 −0.15 0.87] cost 0.061 meV per magnetic atom more, and along [1 −0.13 −0.82], the hardest, 0.103. The barrier between the first two is K = 0.47 MJ/m³, to within about 0.01 from the k-points and how they are summed.", "In meV per magnetic atom, the energy along [1 −0.15 0.87] less that along [0.13 1 −0.28] is made of +0.082 from spin–orbit coupling in second variation with smearing, +0.001 from removing the smearing and −0.022 from the dipolar fields between the atoms (without a sample's shape). Half the change in each element's spin–orbit energy is Fe +0.069, Zn +0.013. That splits what two elements cause together equally between them, and would add up to the first part if second order were exact.", "Orbital moments are means over a site's atoms, projected on orthogonalised (Löwdin) atomic orbitals, in second variation, and positive where parallel to the atom's spin.", "The dipolar part is summed over the spin density of the run without spin–orbit coupling. It leaves out each atom's field on itself, taking an atom to be all the points that lie nearest to it. With touching spheres as the atoms, it would be −0.021 meV per magnetic atom, in place of −0.022.", "In its projected form, r²SCAN sees the spin density only along the direction that is being tested, so a tilt of the spins away from that direction has no exchange field. Symmetry lets the spins cant when they lie along some of these directions. The projected form leaves out the energy of that canting, which can exceed the whole anisotropy, and reverse its sign.", "The finest k-mesh has 2,560 points. The directions' energies are summed on it by tetrahedra, which have no smearing but converge more slowly with the k-mesh. The density, the spin and orbital moments and the elements' shares have a Gaussian smearing of 0.1 eV. The PAW data and the cutoff, of 561 eV, are the defaults of the DFT code."]}, "run_times": {"this_property": ["r²SCAN single point (10 atoms, 320 k-points, spin-polarised): 39 s on 8 vCPUs (Intel Xeon).", "NumPy and SciPy, dipolar sum over the spin density: 4 s on 8 vCPUs (Intel Xeon).", "r²SCAN single point with force-theorem magnetic anisotropy, continued from the converged state (10 atoms, 320 k-points, 2,560-point k-mesh for the non-self-consistent bands, spin-polarised): 8.8 min on 8 vCPUs (Intel Xeon).", "Together these used 76 vCPU-minutes."]}}